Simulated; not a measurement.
{"formula": "Ti2GeSi3", "space_group": "Pmmn", "property": "core-level shift in X-ray photoemission", "of": {"line": "Si 2p", "reference": "silicon, in space group 227"}, "method": {"name": "r²SCAN without spin–orbit coupling, with a core electron lifted to the Fermi level on one atom in a supercell of 96 atoms, and the valence electrons relaxed (ΔSCF). Our own script subtracts the reference crystal's result", "program": "VASP 6.6.1, with our DFT code and pydefect 0.10.1 for a charged supercell's images", "known_error": "In our tests on 43 lines of metals it missed the measured shifts by 0.3 eV on average, and Pd's and Pt's in intermetallics were about 0.6 too high."}, "notes": ["The reference is counted from its valence band's top, so the shift is higher than it would be from its Fermi level, by up to its gap. The reference's hole is corrected for its periodic images, and that is subtracted with it.", "The sites of Si are numbered as the structure lists them, and a value without a site is the mean over its atoms.", "A positive shift is a higher binding energy than the reference's. The initial-state part is from the level's depth in the ground state, and the screening part is positive where the hole is screened less well than in the reference. Satellites, vibrations and surfaces are left out.", "The level's depth is from the crystal's own cell, and the screening part from two runs of the supercell with the same settings, with the hole and without. There the hole's atom is a species of its own, and the others may have softer PAW files.", "The reference was calculated at its measured structure."], "structure": {"origin_choice": 2, "cell": {"a": 3.553, "b": 3.582, "c": 13.816}, "sites": [["Ti", "2a", 0.25, 0.25, 0.1443], ["Ti", "2b", 0.25, 0.75, 0.3567], ["Ge", "2a", 0.25, 0.25, 0.8074], ["Si", "2a", 0.25, 0.25, 0.4999], ["Si", "2b", 0.25, 0.75, 0], ["Si", "2b", 0.25, 0.75, 0.6856]], "relaxed_in": "r²SCAN", "starting_structure": "an ordered model of a disordered alloy, made by putting other elements into a structure from the Materials Project or the Crystallography Open Database and relaxing it with the learned potential PET-OMat"}, "values": {"binding_energy_from_the_fermi_level_eV": 99.24, "binding_energy_shift_eV": 0.45, "initial_state_part_eV": 0.83, "screening_part_eV": -0.38, "binding_energy_from_the_fermi_level_by_site_eV": {"Si1": 99.3, "Si2": 99.16, "Si3": 99.26}, "binding_energy_shift_by_site_eV": {"Si1": 0.51, "Si2": 0.37, "Si3": 0.47}, "initial_state_part_by_site_eV": {"Si1": 0.9, "Si2": 0.76, "Si3": 0.84}, "screening_part_by_site_eV": {"Si1": -0.39, "Si2": -0.38, "Si3": -0.37}, "counted_from": "the Fermi level", "reference_counted_from": "the valence band's top"}, "ground_state": {"method": "r²SCAN", "program": "our DFT code", "energy_above_hull_meV_per_atom": 38, "magnetic_order": "none"}, "run_times": {"this_property": ["Our DFT code, r²SCAN DFPT permittivity and Born charges with their ground state (2 atoms, 9×9×9 k-mesh, 9×9×9 k-mesh for the density and further k-points of its own for the field's response): 3 s on 4 vCPUs (AMD EPYC).", "pydefect, image-charge correction: 2 s on 4 vCPUs (AMD EPYC).", "Its runs, timed or not, include those on its reference."]}}